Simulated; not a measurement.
{"formula": "WPt9Zn2", "space_group": "P4/mmm", "property": "orbital make-up of the electronic states", "method": {"name": "r²SCAN, with Löwdin's projections of the states", "program": "our DFT code", "known_error": "In our tests on 61 crystals, our DFT code and VASP agreed within 0.05 eV on a centre and 1 point on a share nine times in ten, but another choice of orbitals often changes a share by 10 to 60% of itself, and typically moves a centre by 0.1 eV, or by 0.3 for an early metal's d and 0.7 for a metal's p."}, "notes": ["Our DFT code projects the states on free atoms' orbitals, made orthogonal by Löwdin's method, and our own script averages over energy, so counts and shares are approximate.", "A shell's centre is the mean energy of the middle 80% of its filled states, over all its element's atoms, and its marks are the means around their 10% and 90% points. Its count includes its share of the bonds, so a formally empty shell has one too.", "In our tests against measurement (in arXiv:1505.05245 and arXiv:2007.11150), r²SCAN put the d states of Zn and Cd 1.6 to 3.2 eV too high.", "Energies are from the Fermi level, and states are counted down to −12 eV, or −17 for W 5d and Zn 3d. A shell may have gaps between its marks, so its centre is a mean and needn't be a level. Weight in a distant band can pull a mark far out, and the centre too.", "Densities of states are of both spins, and are converged to about 5%, except beside narrow peaks and in dips. Those at the Fermi level are averaged over about 0.1 eV, so beside a steep edge they take in its tail.", "The rest of the states lies in shells that aren't named, such as most elements' outer s, or in no orbital, as between the atoms. Most metals' empty p shells aren't projected on, so their neighbours' counts and shares take in part of that weight.", "These states are calculated without spin–orbit coupling, which would split Pt 5d and W 5d."], "values": {"filled_shells": {"W 5d": {"electrons_per_atom": 4.8, "centre_eV": -4.11, "lower_mark_eV": -7.1, "upper_mark_eV": -0.8}, "Pt 5d": {"electrons_per_atom": 9.0, "centre_eV": -3.64, "lower_mark_eV": -6.5, "upper_mark_eV": -1.1}, "Zn 3d": {"electrons_per_atom": 10.0, "centre_eV": -7.1, "lower_mark_eV": -7.5, "upper_mark_eV": -5.8}}, "states_at_the_fermi_level_per_eV_per_atom": 0.61, "mean_states_per_eV_per_atom_in_ranges_from_the_fermi_level": {"−1.5 to 0 eV": 0.84, "−0.3 to 0 eV": 0.69, "0 to 0.3 eV": 0.54, "0 to 1.5 eV": 0.57}, "shares_at_the_fermi_level_percent": {"Pt 5d": 81, "W 5d": 10, "the rest": 9}, "states_at_the_fermi_level_per_eV_per_atom_of_its_element": {"W 5d": 0.7, "Pt 5d": 0.65, "Zn 3d": 0.008}}, "structure": {"cell": {"a": 3.92, "c": 11.671}, "sites": [["W", "1a", 0, 0, 0], ["Pt", "1c", 0.5, 0.5, 0], ["Pt", "2e", 0, 0.5, 0.5], ["Pt", "2h", 0.5, 0.5, 0.333], ["Pt", "4i", 0, 0.5, 0.164], ["Zn", "2g", 0, 0, 0.3405]], "relaxed_in": "r²SCAN", "starting_structure": "a calculated one from the Alexandria database"}, "ground_state": {"method": "r²SCAN", "program": "our DFT code", "energy_above_hull_meV_per_atom": 0, "magnetic_order": "none"}, "notes_on_the_results": {"notes": ["Within 1.5 eV of the Fermi level the density of states, per eV and atom and averaged over about 0.1 eV, is highest (1.23) at the lower end of that range. Within 1.5 eV of the Fermi level it is lowest (0.37) at +0.70 eV."]}, "run_times": {"this_property": ["Our DFT code, r²SCAN single point with density of states (12 atoms, 243 k-points, 1,734-point k-mesh for the density of states): 23 s on 16 vCPUs (AMD EPYC)."]}}